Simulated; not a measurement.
{"series": "on amorphous InGaZnO₄ with 6.9 OH per nm²: first HfL₄ binds at O–H and loses L as HL; and in this step the grafted group loses L as HL to another O–H", "what_changes": "the ligand L", "about": "These values are gathered from the members' own records, and the series may have further members that aren't given here. A pair of members is compared in the methods that have both. The methods disagree on it if two put it in opposite orders, each by more than any stated margin, and it's otherwise too close to tell if one is within that margin. Signs are counted likewise. A percentage is null where the mean size is within the margin. Agreement between methods doesn't show that they're right.", "quantities": [{"quantity": "the reaction energy, in eV", "methods_and_checks": ["Plane-wave PAW DFT on slabs in the DFT code, with no zero-point terms. A learned potential proposed the structures, r²SCAN+rVV10 converged them, and any other method is a single point on those. This sort of step missed our check against measurements. Against 4 measured apparent activation energies, of silanes with silica's OH and of water with Al–CH₃, with zero-point terms added, r²SCAN+rVV10 was off by 0.27 eV on average (31% of their mean size), and too low in 2. On the same structures the error was 0.26 eV (30%) in HSE06-D3(BJ), 0.28 eV (33%) in rev-vdW-DF2, 0.48 eV (56%) in RPBE. Of 5 differences over 0.3 eV between those cases, r²SCAN+rVV10 had the right sign in 3, and was off by 0.45 eV (55%) on average. One reference was measured in supercritical CO₂, and one is our slope through two measured rates. No barrier of a metal precursor, or on a nitride, was checked. As a rough test of energies, one molecule's ligand exchanges in r²SCAN+rVV10 released this share of a whole cycle's measured heat, which includes the film's condensation: 72% for Al₂O₃. RPBE has no dispersion term, so can put a state that dispersion binds, as it does a large adsorbed molecule, far too high. The methods' agreement is therefore also counted without it."], "members": [{"member": "Cl", "note": "Its own record lists a doubt. Its path starts with a bond already parted, so its barrier may be only a later part's. It lies at whichever site of one amorphous patch its own search chose, so a difference from another member can be that of their sites.", "r²SCAN+rVV10": 1.52, "HSE06-D3(BJ)": 1.46, "rev-vdW-DF2": 1.25, "RPBE": 0.56, "ωB97M-V": 1.46}, {"member": "NEtMe", "note": "Its own record lists a doubt. Its step draws two distant sites together, and its energies may be far lower at a closer pair. Its path starts with a bond already parted, so its barrier may be only a later part's. Its largest rise ends at a product far above its lowest. It lies at whichever site of one amorphous patch its own search chose, so a difference from another member can be that of their sites.", "r²SCAN+rVV10": 0.92, "HSE06-D3(BJ)": 1.0, "rev-vdW-DF2": 0.9, "RPBE": 0.34}, {"member": "NMe₂", "note": "Its own record lists a doubt. Its step draws two distant sites together, and its energies may be far lower at a closer pair. It lies at whichever site of one amorphous patch its own search chose, so a difference from another member can be that of their sites.", "r²SCAN+rVV10": 0.2, "HSE06-D3(BJ)": 0.14, "rev-vdW-DF2": 0.02, "RPBE": -0.73}], "agreement": {"margin": 0.03, "all methods but RPBE": {"on_each_member's_sign": {"agree": 2, "disagree": 0, "too_close_to_tell": 1}, "on_each_pair's_order": {"agree": 3, "disagree": 0}}, "all methods": {"on_each_member's_sign": {"agree": 2, "disagree": 1}, "on_each_pair's_order": {"agree": 3, "disagree": 0}}, "HSE06-D3(BJ) against r²SCAN+rVV10": {"on_each_member's_sign": {"agree": 3, "disagree": 0}, "on_each_pair's_order": {"agree": 3, "disagree": 0}, "mean_difference": -0.0133, "mean_absolute_difference_as_percent_of_the_mean_size": 7.6, "mean_absolute_difference_in_changes_between_members_as_percent_of_their_mean_size": 10.6}, "rev-vdW-DF2 against r²SCAN+rVV10": {"on_each_member's_sign": {"agree": 2, "disagree": 0, "too_close_to_tell": 1}, "on_each_pair's_order": {"agree": 3, "disagree": 0}, "mean_difference": -0.157, "mean_absolute_difference_as_percent_of_the_mean_size": 17.8, "mean_absolute_difference_in_changes_between_members_as_percent_of_their_mean_size": 18.9}, "RPBE against r²SCAN+rVV10": {"on_each_member's_sign": {"agree": 2, "disagree": 1}, "on_each_pair's_order": {"agree": 3, "disagree": 0}, "mean_difference": -0.823, "mean_absolute_difference_as_percent_of_the_mean_size": 93.6, "mean_absolute_difference_in_changes_between_members_as_percent_of_their_mean_size": 28.8}}}]}